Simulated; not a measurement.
{"formula": "Sr5O(PO4)3", "space_group": "P6_3/m", "property": "lattice thermal conductivity", "of": {"temperature_K": 300}, "method": {"name": "the phonons' Boltzmann equation with three-phonon, four-phonon and isotope scattering but none by spins, and wave-like tunnelling between branches, on forces from r²SCAN", "program": "The DFT code, and phono3py 4.13, with our own scripts for the force constants, the four-phonon rates and the isotopes' scattering", "known_error": "In our test of r²SCAN near 300 K on 7 crystals with such strongly damped phonons, it was typically a factor of 1.4 from the measured value, and mostly too low. None of those was a metal or a magnet, or held hydrogen. Our first tests had four-phonon rates from the quartic constants alone. With this record's method, on r²SCAN's or r²SCAN+rVV10's forces from the DFT code, 68 crystals' conductivities near 300 K lay a median of 12% above their measured values, and missed them by a factor of 1.3 on average. Most of those have no molecular ion."}, "notes": ["The crystal is taken as perfectly ordered, and any mixing of its elements on one kind of site, as in a solid solution, would usually lower the conductivity, and greatly if their masses differ widely.", "The conductivity is a mean over directions, for the perfect lattice as it is at 0 K, whether or not that survives to this temperature.", "The force constants were fitted to the forces in 34 randomly displaced supercells, with Born charges found by perturbation theory with PBEsol, on the crystal as relaxed in that.", "The forces are those of the antiferromagnetic state that was calculated, at 0 K. Heat that the spins carry is left out, and so is their scattering of phonons. That scattering would lower the lattice's part, above all where the spins are disordered. In our test at 300 K, MnF₂, MnO and MnTe, and NiO and Fe₂O₃ with a U, came out at 0.7 to 1.4 times their measured conductivities, but Cr₂O₃ at 3.4 times.", "The strongest bonds set the cubic forces' share, which says little of a loosely held atom.", "The carriers' medians are weighted by the heat that each mode carries, and that of the free path needn't be the product of the other two. These medians follow whichever modes still carry the heat, so more scattering can raise them.", "Branches are counted from the lowest at each wavevector.", "The phonons' mesh has 125 wavevectors, and a listed mode's share of the heat is that of all its equivalent wavevectors together. The modes nearest Γ also stand for the longer waves that the mesh misses, so their shares, and those of the lowest frequencies, depend on the mesh.", "Tunnelling between branches is in the conductivity, and is left out of the shares of the heat and of the medians.", "An element's sites are numbered in the order in which the structure lists them.", "The heat capacity and the diffusivity too are the vibrations' alone.", "Wavevectors q are in the reciprocal axes of the conventional cell.", "The remaining notes are on the crystal's structure and ground state.", "Where the moments lie on non-metals, the gap in r²SCAN can be far narrower than a hybrid functional's.", "r²SCAN can choose the wrong magnetic order, or give one to a crystal that really has none."], "caution": "Some of these results are doubtful; see the notes after them.", "values": {"conductivity_W_per_m_K": 1.2, "conductivity_by_axis_W_per_m_K": {"a": 1.2, "b": 1.2, "c": 1.3}, "isotopically_pure_conductivity_W_per_m_K": 1.2, "conductivity_in_100_nm_grains_W_per_m_K": 1.1, "conductivity_by_axis_within_one_100_nm_grain_W_per_m_K": {"a": 1.0, "b": 1.0, "c": 1.2}, "frequency_below_which_heat_is_carried_in_100_nm_grains_cm-1": {"50%": 46, "90%": 178}, "percent_of_heat_by_the_lowest_three_branches_in_100_nm_grains": 56, "lattice_thermal_diffusivity_mm2_per_s": 0.59, "isochoric_heat_capacity_MJ_per_m3_K": 2.07, "heat_carriers": {"median_free_path_nm": 18, "median_speed_km_per_s": 2.9, "median_lifetime_ps": 5.5, "percent_of_heat_capacity_that_carries_half_the_heat": 0.32}, "frequency_below_which_heat_is_carried_cm-1": {"50%": 43, "90%": 154}, "percent_of_heat_by_frequency_cm-1": {"0 to 25": 19, "25 to 50": 39, "50 to 75": 18, "75 to 100": 5, "100 to 125": 4, "125 to 150": 4, "150 to 175": 2, "175 to 200": 2, "200 to 225": 1, "over 225": 5}, "percent_of_heat_by_branch": {"1": 24, "2": 26, "3": 13, "4": 8, "5": 2, "6": 3, "7 to 126": 24}, "modes_that_carry_the_most_heat": [{"branch": 1, "at": "q = (1/5, 0, 0)", "equivalent_wavevectors": 6, "frequency_cm-1": 24, "speed_km_per_s": 3.0, "lifetime_ps": 20, "percent_of_heat": 12.0}, {"branch": 3, "at": "q = (1/5, 0, 0)", "equivalent_wavevectors": 6, "frequency_cm-1": 44, "speed_km_per_s": 5.4, "lifetime_ps": 6.0, "percent_of_heat": 11.8}, {"branch": 2, "at": "q = (1/5, 0, 1/5)", "equivalent_wavevectors": 12, "frequency_cm-1": 39, "speed_km_per_s": 3.0, "lifetime_ps": 7.5, "percent_of_heat": 9.5}, {"branch": 2, "at": "q = (1/5, 0, 0)", "equivalent_wavevectors": 6, "frequency_cm-1": 24, "speed_km_per_s": 2.9, "lifetime_ps": 12, "percent_of_heat": 7.1}, {"branch": 1, "at": "q = (1/5, 0, 1/5)", "equivalent_wavevectors": 12, "frequency_cm-1": 36, "speed_km_per_s": 2.7, "lifetime_ps": 6.4, "percent_of_heat": 6.6}, {"branch": 4, "at": "q = (0, 0, 1/5)", "equivalent_wavevectors": 2, "frequency_cm-1": 56, "speed_km_per_s": 5.6, "lifetime_ps": 4.9, "percent_of_heat": 4.7}, {"branch": 1, "at": "q = (0, 0, 1/5)", "equivalent_wavevectors": 2, "frequency_cm-1": 28, "speed_km_per_s": 2.9, "lifetime_ps": 12, "percent_of_heat": 3.3}, {"branch": 2, "at": "q = (0, 0, 1/5)", "equivalent_wavevectors": 2, "frequency_cm-1": 28, "speed_km_per_s": 2.9, "lifetime_ps": 12, "percent_of_heat": 3.3}], "heat_capacity_weighted_anharmonic_linewidth_percent_of_frequency": 5.1, "cubic_forces_at_classical_thermal_displacements_percent_of_harmonic": 14, "four_phonon_percent_of_heat_carrying_phonons_scattering": 10, "tunnelling_percent_of_conductivity": 36}, "structure": {"cell": {"a": 9.789, "c": 7.291}, "sites": [["Sr", "4f", "1/3", "2/3", 0.0002], ["Sr", "6h", 0.0143, 0.2606, 0.25], ["P", "6h", 0.401, 0.3669, 0.25], ["O", "2a", 0, 0, 0.25], ["O", "6h", 0.1463, 0.6658, 0.25], ["O", "6h", 0.5388, 0.1221, 0.25], ["O", "12i", 0.0862, 0.3468, 0.5784]], "relaxed_in": "r²SCAN", "starting_structure": "a calculated one from the Alexandria database"}, "ground_state": {"method": "r²SCAN", "program": "dft", "energy_above_hull_meV_per_atom": 23, "magnetic_order": "antiferromagnetic"}, "notes_on_the_results": {"notes": ["The isotopes' scattering is by Tamura's formula, with each atom's density of modes from our own sum over 7,936 wavevectors, in place of phono3py's widths.", "The four-phonon rates are our own sum of the golden rule. Beside the quartic constants, their amplitude has the cubic ones in second order, which cancel much of the quartic term where stiff bonds swing.", "Resonances, which the three-phonon rates already count, are subtracted from the four-phonon ones, and a rate that then falls below zero is set to zero.", "The mean conductivity may not be converged, since in the relaxation-time approximation it changes by 17% between a coarser mesh of phonons and this one.", "The values along a and b are rough, since in the relaxation-time approximation they change by 27% between a coarser mesh of phonons and this one.", "The conductivity would be 8% higher without four-phonon scattering, and unchanged in the relaxation-time approximation.", "Our own correction for the longest sound waves, which phono3py's mesh samples poorly, gives 15% of the conductivity.", "The grains' walls are taken to scatter every phonon. The conductivity in grains includes 0.44 W/(m K) of tunnelling, which was calculated again with the walls' scattering added to the modes' widths. The values by axis within one grain include tunnelling.", "Tunnelling isn't calculated again for the mean values without four-phonon scattering and with one isotope of each element, but is held at 0.44 W/(m K).", "By the fitted force constants, the lowest optical mode at Γ is 39 cm⁻¹, with 78% of its kinetic energy on O (33% on O1 and 28% on O4) and 22% on Sr (20% on Sr1); and the lowest mode of the waves that double the cell, at M, is 42 cm⁻¹, with 69% of its kinetic energy on O (31% on O1 and 29% on O4) and 29% on Sr (14% on Sr1 and 14% on Sr2). Under 40 cm⁻¹ the fit can be off by tens of cm⁻¹, and can hide a weak instability. A mode can be low because its atoms are heavy, so these shares needn't show which atom is held most loosely.", "At 300 K its phonons are strongly damped. Heat then also shifts their frequencies, which is left out, and can change the value by a third or more.", "A separate calculation of its harmonic spectrum, by frozen waves, found no imaginary mode at its own wavevectors."]}, "run_times": {"this_property": ["Drawing of randomly displaced supercells: 3 s on 4 vCPUs (Intel Xeon).", "r²SCAN single point, 38 runs (spin-polarised): from 54 s (126 atoms, 4 k-points) to 15 min (210 atoms, 12 k-points) on 16 vCPUs, summing to 94 min.", "PBEsol single point, 2 runs (42 atoms, spin-polarised): 18 s (36 k-points) and 29 s (80 k-points) on 16 vCPUs (AMD EPYC).", "PBEsol relaxation (42 atoms, 36 k-points, spin-polarised, 6 steps): 33 s on 16 vCPUs (AMD EPYC).", "PBEsol single point with band energies, 2 runs (42 atoms, 80 k-points, spin-polarised): 24 s (bands at 3 k-points) and 59 s (bands at 41 k-points) on 16 vCPUs (AMD EPYC).", "PBEsol DFPT permittivity and Born charges with their ground state (42 atoms, 80 k-points, further k-points of its own for the field's response, spin-polarised): 2.2 min on 16 vCPUs (AMD EPYC).", "phono3py and our own script, phonon Boltzmann transport with three-phonon scattering and randomly sampled four-phonon processes, after a fit of force constants to given forces (42 atoms, 125 three-phonon q-points): 13 min on 16 vCPUs (AMD EPYC).", "Together these used 30 vCPU-hours."]}}